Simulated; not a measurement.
{"material": "amorphous Si₀.₈La₀.₂O₁.₉ on GaN", "family": "amorphous insulators on GaN and silicon carbide", "design": {"channel": "GaN", "host": "Si", "guest": "La", "share": 0.2, "nitrogen": 0}, "what": "one cell of amorphous Si₀.₈La₀.₂O₁.₉", "formula": "La8O76Si32", "method": "Quenched from the melt with the learned potential PET-MAD, which also gave the vibrations, and relaxed with its cell in r²SCAN (our DFT code). The gap with vibrations is from one snapshot, so its difference from the gap at rest is noisy. A gap is at Γ. It passes over one filled level for every 20 anions, and up to as many empty ones that are spread over fewer than ten atoms. The optical permittivity is from r²SCAN in VASP.", "check_against_measurements": {"summary": "Barriers for holes were compared with 18 photoemission values from three groups, mostly of simple oxides on GaN. A change of insulator within one group's values was 0.63 eV off, against 1.03 eV for predicting no change, but among the metal oxides alone it was hardly better than predicting no change. Barriers for electrons failed the same check (1.6 eV off, no better than no change), and oxynitrides, the interface's own dipole and the other properties are unchecked.", "properties": {"barrier for holes": {"bar": "missed, with an error in a change of 0.63 eV, where 0.5 was allowed and predicting no change gives 1.03", "least_change_taken_as_resolved": "0.65 eV"}}, "failed": {"barrier for electrons": "an error in a change of 1.63 eV, against a bar of 0.50 and 1.60 for predicting no change"}}, "known_limit": "Against 12 measured cases on GaN and SiC, ten of this method's conduction edges were within about 0.8 eV, as often high as low. MgO's was about 3 eV too low, and that of an oxide of Al and Ti 1.5 eV too high. So a change in the barrier for electrons between insulators was no better than predicting none.", "caveats": ["By our own rule, a cell is partly crystallised if its cations' strongest Bragg peak is over half a perfect crystal's. Glassy ones have 0.15 to 0.4 of it, and some lie between.", "The hybrid's gaps of these glasses can miss those of real films by about 2 eV either way. Silica's is 9.9 eV against a measured 8.9 (Afanas'ev and Stesmans, 2000), and MgO's barriers on GaN are 2.3 eV for holes and 0.1 for electrons, against a measured 1.2 and 2.8 (Supardan and colleagues, 2019)."], "quench_ps": 13.8, "partly_crystallised": false, "density_g_cm3": 3.158, "optical_permittivity_zz": 2.475, "gap_ev": {"r2scan": 4.885, "hse06": 6.26, "dielectric_dependent_pbe0": 8.524, "dielectric_dependent_pbe0_with_vibrations": 8.366}, "cations": {"La": {"anions_around": 6.625, "median_bond_angstrom": 2.517}, "Si": {"anions_around": 4.0, "median_bond_angstrom": 1.626}}, "largest_force_left_ev_angstrom": 0.024, "structure_from_learned_potential": {"lattice_angstrom": [[11.9, 0.0, 0.0], [0.0, 11.9, 0.0], [0.0, 0.0, 11.9]], "sites_fractional": [["O", 0.7126, 0.7448, 0.6633], ["O", 0.9192, 0.6009, 0.7154], ["O", 0.8074, 0.0544, 0.7372], ["O", 0.2502, 0.5838, 0.3816], ["Si", 0.1411, 0.3408, 0.2811], ["O", 0.4664, 0.2533, 0.4032], ["O", 0.5017, 0.2086, 0.9651], ["Si", 0.0497, 0.125, 0.3271], ["Si", 0.2412, 0.3558, 0.0638], ["Si", 0.2729, 0.8621, 0.5714], ["O", 0.383, 0.2, 0.736], ["La", 0.3901, 0.4555, 0.7877], ["Si", 0.9905, 0.9082, 0.8725], ["O", 0.645, 0.9716, 0.8625], ["Si", 0.8859, 0.9752, 0.6613], ["O", 0.8807, 0.5312, 0.2725], ["Si", 0.6869, 0.455, 0.7806], ["Si", 0.4669, 0.5296, 0.5356], ["Si", 0.3059, 0.6021, 0.9952], ["Si", 0.8357, 0.6291, 0.3559], ["O", 0.141, 0.3029, 0.9962], ["O", 0.6465, 0.2018, 0.2699], ["O", 0.9819, 0.0412, 0.596], ["O", 0.8957, 0.928, 0.1755], ["Si", 0.4958, 0.9676, 0.5105], ["Si", 0.9129, 0.5388, 0.8386], ["O", 0.2571, 0.3334, 0.3524], ["O", 0.7219, 0.7208, 0.8872], ["O", 0.3394, 0.5597, 0.584], ["O", 0.4308, 0.0598, 0.1252], ["O", 0.4471, 0.9902, 0.7773], ["La", 0.627, 0.3262, 0.487], ["O", 0.483, 0.476, 0.4128], ["O", 0.0269, 0.3902, 0.3389], ["O", 0.9257, 0.6411, 0.9299], ["O", 0.041, 0.0314, 0.8791], ["Si", 0.1317, 0.7671, 0.0356], ["Si", 0.8339, 0.7382, 0.9601], ["O", 0.1686, 0.1431, 0.6657], ["O", 0.5055, 0.4353, 0.6258], ["O", 0.5029, 0.6993, 0.3052], ["O", 0.7366, 0.4055, 0.6656], ["O", 0.4448, 0.0773, 0.5737], ["O", 0.3785, 0.6473, 0.1001], ["O", 0.2926, 0.1148, 0.3801], ["Si", 0.6932, 0.0851, 0.8048], ["O", 0.6028, 0.932, 0.5912], ["O", 0.8231, 0.8983, 0.5675], ["O", 0.6677, 0.7957, 0.442], ["O", 0.5426, 0.6436, 0.5248], ["O", 0.3079, 0.4595, 0.9999], ["O", 0.3061, 0.9001, 0.3043], ["Si", 0.736, 0.24, 0.1717], ["Si", 0.4705, 0.1022, 0.7036], ["O", 0.9921, 0.4311, 0.8266], ["O", 0.5318, 0.0051, 0.3837], ["Si", 0.9069, 0.7929, 0.1761], ["O", 0.2143, 0.74, 0.537], ["O", 0.2998, 0.119, 0.9496], ["O", 0.599, 0.1412, 0.7225], ["O", 0.2353, 0.8488, 0.0618], ["La", 0.0575, 0.2474, 0.8471], ["Si", 0.3929, 0.1563, 0.0412], ["O", 0.073, 0.1758, 0.4533], ["La", 0.4188, 0.8635, 0.1639], ["O", 0.3413, 0.2716, 0.1036], ["O", 0.1106, 0.5582, 0.564], ["O", 0.8336, 0.323, 0.2184], ["O", 0.2252, 0.3406, 0.7503], ["O", 0.5404, 0.7863, 0.7874], ["O", 0.9176, 0.1042, 0.3115], ["O", 0.7974, 0.1247, 0.13], ["O", 0.2022, 0.952, 0.4964], ["O", 0.7004, 0.6061, 0.3602], ["Si", 0.8898, 0.402, 0.3136], ["Si", 0.336, 0.238, 0.4181], ["Si", 0.5252, 0.9041, 0.8543], ["Si", 0.5948, 0.6846, 0.4017], ["O", 0.9904, 0.258, 0.6448], ["O", 0.4032, 0.8685, 0.5243], ["La", 0.2615, 0.9487, 0.884], ["Si", 0.6462, 0.7037, 0.7757], ["O", 0.7252, 0.0006, 0.298], ["La", 0.0048, 0.7255, 0.5969], ["O", 0.2981, 0.273, 0.5461], ["Si", 0.2354, 0.9912, 0.3682], ["O", 0.718, 0.1842, 0.8942], ["O", 0.8791, 0.866, 0.9376], ["O", 0.1747, 0.6401, 0.0113], ["La", 0.3785, 0.5291, 0.2607], ["Si", 0.2279, 0.6036, 0.5117], ["O", 0.1132, 0.0082, 0.308], ["Si", 0.6981, 0.8391, 0.5656], ["O", 0.4513, 0.8836, 0.962], ["O", 0.7873, 0.4886, 0.8654], ["O", 0.6016, 0.373, 0.8583], ["O", 0.6787, 0.1437, 0.4757], ["O", 0.2481, 0.8789, 0.7008], ["O", 0.9537, 0.8817, 0.7384], ["O", 0.0875, 0.8178, 0.9109], ["Si", 0.0539, 0.1552, 0.5856], ["O", 0.1878, 0.4176, 0.1767], ["O", 0.0307, 0.7649, 0.1269], ["O", 0.8259, 0.3817, 0.4315], ["Si", 0.6407, 0.0906, 0.3591], ["Si", 0.6217, 0.2673, 0.9486], ["La", 0.934, 0.4376, 0.5909], ["O", 0.6099, 0.572, 0.7693], ["O", 0.1007, 0.2171, 0.2405], ["O", 0.8124, 0.7361, 0.0942], ["Si", 0.8352, 0.0357, 0.227], ["O", 0.8811, 0.7468, 0.3009], ["O", 0.8912, 0.6246, 0.4801], ["O", 0.352, 0.6187, 0.8694], ["O", 0.6736, 0.3043, 0.069], ["Si", 0.2681, 0.2401, 0.6713]]}, "structure_after_r2scan": {"lattice_angstrom": [[11.806, -0.176, 0.014], [-0.176, 11.939, 0.176], [0.014, 0.176, 12.041]], "sites_fractional": [["O", 0.7154, 0.7434, 0.6643], ["O", 0.918, 0.6045, 0.7171], ["O", 0.8132, 0.0545, 0.7389], ["O", 0.248, 0.5969, 0.3934], ["Si", 0.1413, 0.3396, 0.2829], ["O", 0.4725, 0.2548, 0.3959], ["O", 0.489, 0.2122, 0.9629], ["Si", 0.0544, 0.1223, 0.3302], ["Si", 0.2334, 0.3693, 0.066], ["Si", 0.274, 0.8637, 0.5836], ["O", 0.3947, 0.1982, 0.7278], ["La", 0.3943, 0.4655, 0.795], ["Si", 0.9935, 0.9064, 0.8698], ["O", 0.6482, 0.9641, 0.8583], ["Si", 0.8897, 0.9768, 0.6631], ["O", 0.8781, 0.5267, 0.2778], ["Si", 0.6863, 0.4537, 0.7811], ["Si", 0.4629, 0.5262, 0.5407], ["Si", 0.309, 0.6108, 0.9982], ["Si", 0.8349, 0.6243, 0.3571], ["O", 0.1271, 0.3334, 0.9965], ["O", 0.6401, 0.1875, 0.2577], ["O", 0.988, 0.044, 0.5986], ["O", 0.8926, 0.9247, 0.1721], ["Si", 0.4985, 0.9632, 0.5121], ["Si", 0.9149, 0.5367, 0.838], ["O", 0.2595, 0.3346, 0.3513], ["O", 0.7212, 0.7159, 0.8865], ["O", 0.3373, 0.5592, 0.5914], ["O", 0.377, 0.0495, 0.0776], ["O", 0.45, 0.9894, 0.7795], ["La", 0.6253, 0.3226, 0.4945], ["O", 0.4729, 0.4747, 0.42], ["O", 0.0253, 0.384, 0.3376], ["O", 0.9259, 0.6367, 0.9299], ["O", 0.0448, 0.0302, 0.877], ["Si", 0.1287, 0.7653, 0.033], ["Si", 0.8343, 0.7317, 0.9589], ["O", 0.178, 0.1469, 0.6608], ["O", 0.5015, 0.433, 0.6316], ["O", 0.5039, 0.7027, 0.3116], ["O", 0.7347, 0.406, 0.6682], ["O", 0.4497, 0.0726, 0.5714], ["O", 0.3761, 0.6591, 0.1041], ["O", 0.2947, 0.1175, 0.3845], ["Si", 0.6958, 0.0811, 0.8024], ["O", 0.6071, 0.9289, 0.5898], ["O", 0.827, 0.9018, 0.5693], ["O", 0.6745, 0.793, 0.4451], ["O", 0.5433, 0.6397, 0.5276], ["O", 0.3138, 0.4701, 0.0095], ["O", 0.3136, 0.9071, 0.309], ["Si", 0.736, 0.2341, 0.1686], ["Si", 0.4759, 0.0983, 0.6986], ["O", 0.9917, 0.4307, 0.819], ["O", 0.5337, 0.0015, 0.3858], ["Si", 0.9024, 0.7897, 0.1719], ["O", 0.2132, 0.7399, 0.5579], ["O", 0.2697, 0.1549, 0.9188], ["O", 0.6073, 0.1357, 0.7136], ["O", 0.2307, 0.8501, 0.0633], ["La", 0.0781, 0.2462, 0.8482], ["Si", 0.3637, 0.1686, 0.0176], ["O", 0.0764, 0.1768, 0.4524], ["La", 0.4097, 0.8642, 0.1583], ["O", 0.3234, 0.2719, 0.095], ["O", 0.1055, 0.558, 0.5695], ["O", 0.8276, 0.3205, 0.223], ["O", 0.2404, 0.3424, 0.7437], ["O", 0.5407, 0.7826, 0.7834], ["O", 0.9224, 0.0973, 0.3105], ["O", 0.804, 0.1243, 0.1301], ["O", 0.2061, 0.9481, 0.5007], ["O", 0.6976, 0.6032, 0.3639], ["Si", 0.8871, 0.3967, 0.3177], ["Si", 0.3409, 0.2413, 0.4158], ["Si", 0.5257, 0.8966, 0.8512], ["Si", 0.5968, 0.6838, 0.4061], ["O", 0.9997, 0.2593, 0.6443], ["O", 0.4042, 0.8639, 0.5337], ["La", 0.2644, 0.9604, 0.8923], ["Si", 0.6466, 0.7015, 0.7757], ["O", 0.7279, 0.9969, 0.2996], ["La", 0.0002, 0.7281, 0.5957], ["O", 0.3098, 0.2781, 0.5417], ["Si", 0.2401, 0.9914, 0.3739], ["O", 0.7078, 0.1769, 0.8942], ["O", 0.882, 0.8606, 0.9363], ["O", 0.1751, 0.6417, 0.0109], ["La", 0.3733, 0.5426, 0.271], ["Si", 0.2259, 0.6072, 0.523], ["O", 0.1165, 0.0065, 0.3156], ["Si", 0.7017, 0.8382, 0.5661], ["O", 0.4538, 0.8732, 0.9597], ["O", 0.7869, 0.4861, 0.8653], ["O", 0.5999, 0.369, 0.8576], ["O", 0.6849, 0.1458, 0.4671], ["O", 0.2511, 0.8886, 0.7097], ["O", 0.9555, 0.8814, 0.7386], ["O", 0.0909, 0.8182, 0.9084], ["Si", 0.061, 0.1593, 0.5852], ["O", 0.1879, 0.4235, 0.1817], ["O", 0.0261, 0.762, 0.1223], ["O", 0.825, 0.376, 0.4363], ["Si", 0.6446, 0.0871, 0.3568], ["Si", 0.6161, 0.262, 0.9467], ["La", 0.9335, 0.4366, 0.5975], ["O", 0.6089, 0.5691, 0.7703], ["O", 0.1049, 0.216, 0.241], ["O", 0.8082, 0.7307, 0.0912], ["Si", 0.8386, 0.0318, 0.2262], ["O", 0.8786, 0.7421, 0.2965], ["O", 0.8905, 0.6221, 0.4797], ["O", 0.3574, 0.6277, 0.8745], ["O", 0.6737, 0.2958, 0.064], ["Si", 0.2808, 0.2433, 0.6666]]}, "run_times": ["r²SCAN and HSE06 on the channel's crystal in our DFT code (4 atoms): 11 s on 16 vCPUs (Intel Xeon).", "melt, quench and vibrations of the glass with PET-MAD, 6 runs (116 atoms): 2,178 to 2,872 s each on 4 vCPUs (AMD EPYC).", "r²SCAN relaxation of the glass in our DFT code, 6 runs (116 atoms): 149 to 492 s each on 16 vCPUs (AMD EPYC).", "levels of the glass in our DFT code, once with HSE06 and twice with dielectric-dependent PBE0, 6 runs (116 atoms): 288 to 485 s each on 16 vCPUs (AMD EPYC, Intel Xeon).", "melt and quench of the insulator on the channel with PET-MAD, 10 runs (293 atoms): 665 to 2,904 s each on 16 vCPUs (AMD EPYC, Intel Xeon).", "r²SCAN relaxation of the stack in our DFT code, 10 runs (383 atoms): 423 to 1,124 s each on 16 vCPUs (Intel Xeon)."]}